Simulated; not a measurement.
{"formula": "VP2", "space_group": "C2/m", "property": "Seebeck coefficient against doping and temperature", "of": {"carriers": "holes"}, "method": {"name": "Boltzmann equation at a constant relaxation time, on HSE06's bands with spin–orbit coupling, as our own script fitted them to its levels and r²SCAN's", "program": "The DFT code and BoltzTraP2 26.3.1", "known_error": "In our tests on five undoped semimetals at 300 K, it had the wrong sign in two, and missed the measured coefficients by 8 to 79 μV/K, while it gave another, Fe₂VAl, a false gap of about 1 eV. In later tests with the DFT code on ScAs and WSi₂, whose bands overlap by over 1 eV, it had the right signs, and missed their small coefficients by up to 7 μV/K. Our only test on a doped crystal whose bands overlap by over 0.1 eV in r²SCAN was Cu₃SbSe₄, which is really a semiconductor, and there it missed measured coefficients by up to 370 μV/K."}, "notes": ["BoltzTraP2 interpolated the bands from 633 k-points that symmetry leaves distinct, and misses further points near the edges by about 5 meV.", "Each mass is that of one parabolic band with as many holes and the same conductivity or Seebeck coefficient. Those are of the holes alone, and count the undoped crystal's own among them.", "The values without an axis are for grains of all orientations side by side. In so low a symmetry the axes are the conductivity's principal ones, which are found anew at each doping and temperature.", "While one sign of carrier conducts, the coefficient depends on how the relaxation time changes with energy, and not on its length. The second set of values has scattering in proportion to the density of states, which in doped crystals missed measurements by more, nearly always falling short, and sometimes had the wrong sign. Among undoped semimetals it had the measured sign in CoSi, NbP, NbAs, TaAs and ScAs, but on r²SCAN's bands not in Fe₂VAl.", "Doping only moves the Fermi level in the static crystal's bands, which is crude at 10²¹ per cm³. Phonon drag and polarons are left out, and whether the crystal can be so doped or so heated isn't calculated."], "caution": "Some of these results are doubtful; see the notes after them.", "values": {"net_doping_per_cm3": [1e+18, 1e+19, 1e+20, 1e+21], "seebeck_coefficient_microvolt_per_K": {"300 K": [-4, -3, 7, 35], "600 K": [-15, -13, 0, 61], "900 K": [-16, -15, -4, 71]}, "seebeck_coefficient_with_scattering_by_density_of_states_microvolt_per_K": {"300 K": [-34, -34, -32, 6], "600 K": [-39, -39, -40, 1], "900 K": [-32, -32, -33, -7]}, "seebeck_coefficient_by_axis_microvolt_per_K": {"best conducting": {"300 K": [-27, -27, -24, 37], "600 K": [-54, -54, -49, 31], "900 K": [-64, -63, -59, 23]}, "second": {"300 K": [21, 22, 34, 43], "600 K": [27, 29, 44, 75], "900 K": [34, 35, 49, 94]}, "third": {"300 K": [84, 85, 90, 23], "600 K": [110, 111, 117, 77], "900 K": [105, 106, 115, 107]}}, "conductivity_over_relaxation_time_1e18_per_ohm_m_s": {"300 K": [27, 26, 27, 44], "600 K": [32, 31, 31, 46], "900 K": [38, 38, 38, 49]}, "conductivity_over_relaxation_time_by_axis_1e18_per_ohm_m_s": {"best conducting": {"300 K": [54, 53, 49, 47], "600 K": [62, 61, 57, 48], "900 K": [71, 71, 67, 57]}, "second": {"300 K": [17, 17, 18, 45], "600 K": [20, 21, 22, 46], "900 K": [26, 26, 27, 47]}, "third": {"300 K": [9.1, 9.3, 12, 40], "600 K": [12, 13, 15, 45], "900 K": [17, 17, 19, 44]}}, "undoped_seebeck_coefficient_microvolt_per_K": {"300 K": -5, "600 K": -15, "900 K": -16}, "undoped_seebeck_coefficient_with_scattering_by_density_of_states_microvolt_per_K": {"300 K": -34, "600 K": -39, "900 K": -32}, "undoped_seebeck_coefficient_by_axis_microvolt_per_K": {"best conducting": {"300 K": -27, "600 K": -54, "900 K": -64}, "second": {"300 K": 21, "600 K": 27, "900 K": 34}, "third": {"300 K": 84, "600 K": 110, "900 K": 105}}, "undoped_conductivity_over_relaxation_time_1e18_per_ohm_m_s": {"300 K": 27, "600 K": 32, "900 K": 38}, "undoped_conductivity_over_relaxation_time_by_axis_1e18_per_ohm_m_s": {"best conducting": {"300 K": 54, "600 K": 62, "900 K": 71}, "second": {"300 K": 17, "600 K": 20, "900 K": 26}, "third": {"300 K": 9.0, "600 K": 12, "900 K": 17}}, "undoped_carriers_of_each_sign_per_cm3": {"300 K": 1.4e+20, "600 K": 1.9e+20, "900 K": 2.8e+20}, "fermi_level_below_the_valence_band_top_eV": {"300 K": [0.12, 0.12, 0.14, 0.29], "600 K": [0.11, 0.11, 0.13, 0.28], "900 K": [0.1, 0.1, 0.12, 0.27]}, "conductivity_mass_in_electron_masses": {"300 K": [0.53, 0.53, 0.54, 0.68], "600 K": [0.58, 0.58, 0.59, 0.69], "900 K": [0.64, 0.64, 0.65, 0.72]}, "seebeck_mass_in_electron_masses": {"300 K": [1.1, 1.2, 1.2, 1.5], "600 K": [1.3, 1.3, 1.3, 1.6], "900 K": [1.4, 1.4, 1.4, 1.6]}, "highest_power_factor_over_relaxation_time_1e10_W_per_m_K2_s": {"300 K": 5.2, "600 K": 17, "900 K": 25}, "doping_at_that_power_factor_per_cm3": {"300 K": 1e+21, "600 K": 1e+21, "900 K": 1e+21}, "seebeck_coefficient_at_that_power_factor_microvolt_per_K": {"300 K": 35, "600 K": 61, "900 K": 71}, "overlap_of_these_bands_eV": 0.33}, "structure": {"cell": {"a": 8.41, "b": 3.111, "c": 7.157, "beta": 119.19}, "sites": [["V", "4i", 0.1564, 0, 0.1983], ["P", "4i", 0.1428, 0, 0.5302], ["P", "4i", 0.3992, 0, 0.0968]], "relaxed_in": "r²SCAN", "starting_structure": "a calculated one from the Materials Project"}, "ground_state": {"method": "r²SCAN", "program": "dft", "energy_above_hull_meV_per_atom": 0, "magnetic_order": "none"}, "notes_on_the_results": {"notes": ["The bands are r²SCAN's, corrected by a fit to HSE06's own levels at 99 k-points. Near the edges the fit misses a point that is left out of it by about 15 meV, on average.", "The bands have an overlap of 0.33 eV, against an overlap of 0.29 eV in r²SCAN with spin–orbit coupling. A narrow gap or an overlap can change much with the method, and these results with it.", "Within 0.3 eV of their top, the valence bands have maxima at the zone-boundary point k = (1, 0, 0) (one valley), at the zone-boundary point k = (1, 0, −0.5) (one valley, 0.14 eV lower), at a point near k = (1.02, 0, −0.2) (2 valleys, 0.23 eV lower) and at a point near k = (0.99, 0.11, 0.01) (2 valleys, 0.24 eV lower). Here k is in the reciprocal axes of the conventional cell. Near the valence band's top the fit misses one of HSE06's own levels by 34 meV, so a valley there may be only the fit's, and the holes' masses and coefficients may be well off. Valleys with a barrier of under 15 meV between them count as one.", "If the real crystal has a gap, even HSE06 may leave it too narrow or closed, since the structure was relaxed without one, which can move the bonds that set it.", "The undoped crystal's own electrons and holes change the coefficient by 10 μV/K or more up to 10²¹ per cm³ at 300 K, up to 10²¹ at 600 K and up to 10²¹ at 900 K, and the second set's often at heavier doping and lower temperature too. Those values, of which some even have their sign reversed, hang on the overlap, and on giving electrons and holes the same relaxation time.", "The undoped values hang on the overlap, and the coefficient above all on the assumption that electrons and holes have the same relaxation time.", "The highest power factor is sought among the dopings of 10¹⁷ to 10²¹ per cm³ that give the coefficient the carriers' own sign, and leave the Fermi level within 0.5 eV of the overlap. At 300, 600 and 900 K it is still rising at one of those limits. At 300, 600 and 900 K its coefficient is under 100 μV/K in size, so the carriers' own conduction of heat would leave a poor thermoelectric."]}, "run_times": {"this_property": ["r²SCAN+SOC single point with band energies, 8 runs (6 atoms, 756 k-points): from 13 s (bands at 31 k-points) to 21 s (bands at 152 k-points) on 16 vCPUs (AMD EPYC), summing to 2.1 min.", "Gaussian-process model of a hybrid's correction to the bands, 4 runs: 2 to 3 s each on 4 vCPUs (AMD EPYC), summing to 9 s.", "HSE06+SOC single point with band energies, 3 runs (6 atoms, 100 k-points, light settings): from 5.8 min (bands at 20 k-points) to 8.0 min (bands at 28 k-points) on 16 vCPUs (AMD EPYC), summing to 20 min.", "BoltzTraP2, band interpolation and Boltzmann transport (6 atoms, 6 bands, 633 irreducible k-points): 11 s on 4 vCPUs (AMD EPYC).", "BoltzTraP2, band interpolation and search for valleys (6 atoms, 6 bands, 633 irreducible k-points): 10 s on 4 vCPUs (AMD EPYC).", "Together these used 6.0 vCPU-hours."]}}